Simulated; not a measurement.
{"formula": "SrLaAgIn", "space_group": "F-43m", "property": "relaxed structure and formation energy", "method": {"name": "r²SCAN", "program": "dft", "known_error": "On alloys and other crystals with few anions or none in our tests, it missed measured formation enthalpies by 0.05 eV per atom and volumes by 1.5% on average. Its competing phases and elements may have used any of our builds. Put on one zero, their energies agreed within 0.13 meV per atom in nine of ten, but about one magnetic run in fifty ended in another state."}, "notes": ["A learned potential took the relaxation's first steps, and DFT finished it. No distortion of lower symmetry was looked for, except any that an order of spins or orbitals brings, so the crystal may be unstable against one.", "The hull is built from a list of measured and predicted phases of these elements, in the same method. Most of those were relaxed by a learned potential and then loosely by DFT, which in a few left the potential's cell as it was.", "In our tests the cohesive energies of 22 transition metals missed by 0.4 eV per atom on average, and a compound carries its elements' errors in proportion.", "The states at the Fermi level are averaged over about 0.1 eV.", "Our list of phases has no other structure of this formula, so none was compared."], "structure": {"cell": {"a": 7.867}, "sites": [["Sr", "4a", 0, 0, 0], ["La", "4b", 0.5, 0.5, 0.5], ["Ag", "4c", 0.25, 0.25, 0.25], ["In", "4d", 0.75, 0.75, 0.75]], "relaxed_in": "r²SCAN", "before_relaxation": {"source": "a calculated one from the Alexandria database", "space_group": "F-43m", "cell": {"a": 7.887}, "sites": [["Sr", "4a", 0, 0, 0], ["La", "4b", 0.5, 0.5, 0.5], ["Ag", "4c", 0.25, 0.25, 0.25], ["In", "4d", 0.75, 0.75, 0.75]]}}, "values": {"formation_energy_eV_per_atom": -0.421, "energy_above_hull_meV_per_atom": 54, "cohesive_energy_eV_per_atom": 3.17, "band_gap_eV": 0.0, "states_at_fermi_level_per_eV_per_atom": 0.82, "unenhanced_sommerfeld_coefficient_mJ_per_K2_per_mol_of_atoms": 1.94, "density_g_per_cm3": 6.13, "volume_Å3_per_atom": 30.43, "magnetic_order": "none", "dimensions_of_bonding": 3, "is_polar": false, "nearest_neighbours_Å": {"La–Ag": 3.41, "Sr–Ag": 3.41, "Sr–In": 3.41}, "neighbours": {"Sr": "4 In at 3.41 Å, 4 Ag at 3.41 Å and 6 La at 3.93 Å", "La": "4 Ag at 3.41 Å, 4 In at 3.41 Å and 6 Sr at 3.93 Å", "Ag": "4 Sr at 3.41 Å and 4 La at 3.41 Å", "In": "4 Sr at 3.41 Å and 4 La at 3.41 Å"}, "shortest_distances_of_other_pairs_Å": {"Ag–In": 3.93}, "lowest_mixture_of_other_formulas": [{"formula": "SrAg", "space_group": "Pnma", "share_of_atoms": 0.5, "formation_energy_eV_per_atom": -0.289, "structure_is_from": "the Materials Project"}, {"formula": "LaIn", "space_group": "I4/mmm", "share_of_atoms": 0.5, "formation_energy_eV_per_atom": -0.66, "structure_is_from": "our own calculations"}], "energy_above_that_mixture_meV_per_atom": 54}, "notes_on_the_results": {"notes": ["The formation energy is relative to fcc Sr (ferromagnetic in r²SCAN, unlike the real metal; the moments lower that metal by about 8 meV per Sr atom), double hcp La, fcc Ag and tetragonal In.", "No lower state came from starting with parallel or opposed spins."]}, "run_times": {"relaxation_and_ground_state": ["The learned potential PET-MAD, first guess at the structure, which DFT may not use (4 atoms): 9 s on 4 vCPUs (Intel Xeon).", "r²SCAN single point, 9 runs: from 3 s (4 atoms, 432 k-points, light settings) to 25 s (8 atoms, 216 k-points, spin-polarised, light settings) on 4 vCPUs (AMD EPYC), summing to 85 s.", "r²SCAN relaxation, 2 runs (4 atoms): 8 s (7×7×7 k-mesh, 4 steps) and 13 s (12×12×12 k-mesh, 2 steps) on 4 vCPUs (AMD EPYC).", "r²SCAN single point with band energies (4 atoms, 7×7×7 k-mesh, bands at 72 k-points): 10 s on 4 vCPUs (AMD EPYC).", "Together these used 8.3 vCPU-minutes."]}}